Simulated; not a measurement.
{"material": "4 layers of BN, stacked as Ab Bc Ca Bc", "series": ["4 layers of BN: the stacking changes"], "method": "Plane-wave PAW DFT in VASP, with static nuclei and a dipole correction, for a free-standing stack. It's relaxed in r²SCAN+rVV10 at 550 eV and 15×15 k-points, and again in each of rev-vdW-DF2, optB86b-vdW and LDA, on that method's own lattice. The lattice is the lone layer's. HSE06-D3(BJ) gives single points on the r²SCAN+rVV10 structures, at 450 eV and 12×12 k-points. Levels are generalised Kohn–Sham ones, on the mesh and the lines of symmetry, or for HSE06 on its mesh and at the main method's edges and valleys. Spin–orbit coupling is left out unless it's named, and starts with spin were tried in r²SCAN+rVV10. Each layer's type of structure is assumed, and it may never have been made in that form. The stacking is chosen, and keeps its threefold symmetry. It needn't be the lowest. The FFT grids are set by hand, so that compared runs share them, and VASP warns wherever one is under its accurate size.", "definitions": "A stacking's letters are its planes' sites from the bottom, with capitals for the anions and a space between layers. Two layers are parallel if the sites run the same way from the first plane of each to its second. The binding energy is against the layers alone on the same lattice, per area of one interface, and a spacing is between the facing planes of atoms. The potential's step is the electrostatic potential in the vacuum above less that below, and so is positive where the dipole points up. An electron's vacuum level is that much higher below than above. The polarisation is the dipole per area, which is ε₀ times the step. The moved electrons are those that cross the middle of a gap as the layers are put together.", "known_errors": ["Against measurements, r²SCAN+rVV10's mean absolute error, as a share of their mean, is 16% for the steps of BN's and four dichalcogenides' parallel stacks of 2 to 6 layers (chiefly Wang et al., arXiv:2108.07659, and Cao et al., arXiv:2407.20303; 14 values, mostly too low; 18% in changes between like cases, with 13 of 16 the right way; mark met); 0.3% for hexagonal layers' lattice constants, against their bulk crystals' (11 values, mostly too high; 2.2% in changes between like cases, with 53 of 53 the right way; mark met); 1.6% for the distances between layers' middles, against their bulk crystals' (13 values, mostly too high; 3.4% in changes between like cases, with 67 of 67 the right way; mark met). The marks are our own, and were set beforehand.", "r²SCAN+rVV10's steps are 10% off measured ones in bilayers and 20% in thicker stacks, for BN and dichalcogenides. It puts MoS₂'s above those of WS₂, MoSe₂ and WSe₂, where the one study of all four puts it lowest.", "The LDA has no long-range dispersion. Its binding energies in an early sample of bilayers differ from r²SCAN+rVV10's by 34% (144 cases, mostly below, and 50% at worst).", "Band edges and gaps weren't checked against measurements. These methods' gaps, HSE06's included, are usually under a free layer's quasiparticle gap."], "layers": [{"layer": "BN", "structure": "a flat honeycomb", "r²SCAN+rVV10": {"own_lattice_constant_A": 2.498, "strain_percent": 0.0, "size_of_its_own_step_V": 0.0}}], "each_layer_against_the_one_below": ["parallel", "parallel", "parallel"], "lattice_constant_A": {"r²SCAN+rVV10": 2.498, "rev-vdW-DF2": 2.509, "optB86b-vdW": 2.51, "LDA": 2.489}, "binding_energy_meV_per_A2": {"r²SCAN+rVV10": 21.24, "LDA": 10.29}, "spacings_from_the_bottom_A": {"r²SCAN+rVV10": [3.278, 3.266, 3.278], "rev-vdW-DF2": [3.273, 3.262, 3.273], "optB86b-vdW": [3.259, 3.25, 3.258], "LDA": [3.228, 3.233, 3.227]}, "potential's_step_mV": {"r²SCAN+rVV10": 123.2, "rev-vdW-DF2": 141.0, "optB86b-vdW": 145.8, "LDA": 147.3, "HSE06-D3(BJ)": 116.8}, "methods_agree_on_its_sign": "yes", "polarisation_pC_per_m": {"r²SCAN+rVV10": 1.091, "rev-vdW-DF2": 1.248, "optB86b-vdW": 1.291, "LDA": 1.304, "HSE06-D3(BJ)": 1.034}, "rise_of_the_mean_potential_at_the_atoms_from_each_layer_to_the_next_mV": {"r²SCAN+rVV10": [142.5, 119.2, -138.3], "rev-vdW-DF2": [162.6, 135.3, -156.6], "rev-vdW-DF2 with spin–orbit coupling": [162.6, 135.3, -156.6], "optB86b-vdW": [163.0, 139.7, -156.7], "LDA": [163.4, 141.4, -157.3], "HSE06": [133.8, 113.1, -129.6]}, "electrons_moved_up_across_each_gap_1e12_per_cm2": {"r²SCAN+rVV10": [-3.25, -3.2, 3.28]}, "gap_eV": {"r²SCAN+rVV10": 4.787, "rev-vdW-DF2": 4.149, "rev-vdW-DF2 with spin–orbit coupling": 4.149, "optB86b-vdW": 4.157, "LDA": 4.026, "HSE06": 5.532}, "valence_and_conduction_edges_against_the_vacuum_above_eV": {"r²SCAN+rVV10": [-5.97, -1.183], "rev-vdW-DF2": [-5.897, -1.748], "rev-vdW-DF2 with spin–orbit coupling": [-5.897, -1.748], "optB86b-vdW": [-5.862, -1.704], "LDA": [-5.989, -1.964], "HSE06": [-6.507, -0.976]}, "their_places": {"r²SCAN+rVV10": ["K, with 100%, 0%, 0% and 0% on the layers from the bottom", "M, with 9%, 29%, 53% and 9% on the layers from the bottom"], "rev-vdW-DF2 with spin–orbit coupling": ["K, with 100%, 0%, 0% and 0% on the layers from the bottom", "M, with 8%, 27%, 56% and 9% on the layers from the bottom"], "HSE06": ["K, with 100%, 0%, 0% and 0% on the layers from the bottom", "M, with 10%, 29%, 52% and 10% on the layers from the bottom"]}, "r²SCAN+rVV10_structure": {"cell_A": [[2.1632, -1.2489, 0.0], [2.1632, 1.2489, 0.0], [0.0, 0.0, 24.0]], "fractional_positions": {"N": "0.0000 0.0000 0.2953; 0.3333 0.3333 0.4319; 0.6667 0.6667 0.5681; 0.3333 0.3333 0.7047", "B": "0.3333 0.3333 0.2954; 0.6667 0.6667 0.4320; 0.0000 0.0000 0.5681; 0.6667 0.6667 0.7046"}}, "run_times": ["r²SCAN+rVV10 relaxation in VASP, 3 runs (2 atoms): 38 to 69 s each on 8 vCPUs (AMD EPYC).", "r²SCAN+rVV10 relaxation in VASP (8 atoms): 249 s on 16 vCPUs (AMD EPYC).", "r²SCAN+rVV10 single point and bands in VASP (8 atoms): 147 s on 32 vCPUs (AMD EPYC).", "rev-vdW-DF2 relaxation in VASP, 3 runs (2 to 8 atoms): 31 to 323 s each on 8 vCPUs (AMD EPYC).", "rev-vdW-DF2 single point and bands in VASP (8 atoms): 156 s on 16 vCPUs (AMD EPYC).", "rev-vdW-DF2 single point and bands with spin–orbit coupling in VASP (8 atoms): 210 s on 32 vCPUs (AMD EPYC).", "optB86b-vdW relaxation in VASP, 3 runs (2 to 8 atoms): 43 to 313 s each on 8 vCPUs (AMD EPYC, Intel Xeon).", "optB86b-vdW single point and bands in VASP (8 atoms): 65 s on 16 vCPUs (AMD EPYC).", "LDA relaxation in VASP, 3 runs (2 to 8 atoms): 16 to 138 s each on 8 vCPUs (AMD EPYC).", "LDA single point and bands in VASP (8 atoms): 35 s on 16 vCPUs (Intel Xeon).", "r²SCAN+rVV10 single points with spin in VASP (8 atoms): 318 s on 16 vCPUs (AMD EPYC).", "r²SCAN+rVV10 single points of the layers, together and alone, in VASP (8 atoms): 395 s on 16 vCPUs (AMD EPYC).", "HSE06-D3(BJ) single point in VASP (8 atoms): 182 s on 32 vCPUs (AMD EPYC)."]}